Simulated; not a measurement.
{"series": "Core levels after adsorption of NEt3 on hydroxylated crystalline oxides", "what_changes": "the oxide", "about": "These values are gathered from the members' own records, and the series may have further members that aren't given here. A pair of members is compared in the methods that have both. The methods disagree on it if two put it in opposite orders, each by more than any stated margin, and it's otherwise too close to tell if one is within that margin. Signs are counted likewise. A percentage is null where the mean size is within the margin. Agreement between methods doesn't show that they're right.", "quantities": [{"quantity": "N 1s binding energy from the clean face's vacuum level, in eV", "methods_and_checks": ["Plane-wave PAW DFT in VASP 6.6.1, as the difference of total energies with and without a core hole, corrected on a surface for the hole's periodic images. Each functional takes the same structure, which r²SCAN+rVV10 in our DFT code relaxed, mostly from a learned potential's proposal. Each element's binding energies are tied to one measured line, so the functionals' agreement on their size shows little, and it's their changes between members that test them. The runs have a frozen core, and on our test molecules r²SCAN's 2p shifts of Al, Si, P and S were on average 6 to 7% larger than all-electron PySCF's, by up to 0.6 eV, and some metals' were off by as large a share or more. A small shift whose initial- and final-state parts nearly cancel can be off by a larger one. A member with unlike atoms of an element gives the sort that its note names. Unless the quantity names an element, that atom can be of another element from one member to the next, as the one that binds comes first. Outside metals each face has its own zero, its vacuum level, so a change of binding energy between faces includes that of their potentials, and spectra wouldn't show it as it stands. Members can differ in their site and coverage, and their own records have the known errors."], "members": [{"member": "α-cristobalite SiO₂(101) with 4.9 single silanols per nm²", "note": "1s of N in NEt3 (which has no bond to the surface), bonded to 3 C; its sort is unchecked against measurements", "r²SCAN": 405.17, "HSE06": 405.24, "PBEsol": 405.31}, {"member": "hydroxylated anatase TiO₂(001), with 4.7 terminal OH per nm²", "note": "1s of N in NEt3, bonded to 3 C, and to Ti of the surface", "r²SCAN": 404.58, "HSE06": 404.69, "PBEsol": 404.69}, {"member": "hydroxylated monoclinic ZrO₂(-111), with 4.5 bridging OH per nm²", "note": "1s of N in NEt3, bonded to 3 C, and to Zr of the surface; its sort is unchecked against measurements", "r²SCAN": 404.0, "HSE06": 404.08, "PBEsol": 404.12}, {"member": "hydroxylated monoclinic HfO₂(-111), with 2.3 terminal OH and 2.3 bridging OH per nm²", "note": "1s of N in NEt3, bonded to 3 C, and to Hf of the surface; its sort is unchecked against measurements", "r²SCAN": 404.57, "HSE06": 404.66, "PBEsol": 404.68}], "agreement": {"margin": 0.1, "all methods": {"on_each_member's_sign": {"agree": 4, "disagree": 0}, "on_each_pair's_order": {"agree": 5, "disagree": 0, "too_close_to_tell": 1}}, "HSE06 against r²SCAN": {"on_each_member's_sign": {"agree": 4, "disagree": 0}, "on_each_pair's_order": {"agree": 5, "disagree": 0, "too_close_to_tell": 1}, "mean_difference": 0.0875, "mean_absolute_difference_as_percent_of_the_mean_size": 0.0, "mean_absolute_difference_in_changes_between_members_as_percent_of_their_mean_size": 3.7}, "PBEsol against r²SCAN": {"on_each_member's_sign": {"agree": 4, "disagree": 0}, "on_each_pair's_order": {"agree": 5, "disagree": 0, "too_close_to_tell": 1}, "mean_difference": 0.12, "mean_absolute_difference_as_percent_of_the_mean_size": 0.0, "mean_absolute_difference_in_changes_between_members_as_percent_of_their_mean_size": 2.8}}}, {"quantity": "shift from free NEt3's N bonded to 3 C, in eV", "methods_and_checks": ["Plane-wave PAW DFT in VASP 6.6.1, as the difference of total energies with and without a core hole, corrected on a surface for the hole's periodic images. Each functional takes the same structure, which r²SCAN+rVV10 in our DFT code relaxed, mostly from a learned potential's proposal. Each element's binding energies are tied to one measured line, so the functionals' agreement on their size shows little, and it's their changes between members that test them. The runs have a frozen core, and on our test molecules r²SCAN's 2p shifts of Al, Si, P and S were on average 6 to 7% larger than all-electron PySCF's, by up to 0.6 eV, and some metals' were off by as large a share or more. A small shift whose initial- and final-state parts nearly cancel can be off by a larger one. A member with unlike atoms of an element gives the sort that its note names. Unless the quantity names an element, that atom can be of another element from one member to the next, as the one that binds comes first. Outside metals each face has its own zero, its vacuum level, so a change of binding energy between faces includes that of their potentials, and spectra wouldn't show it as it stands. Members can differ in their site and coverage, and their own records have the known errors."], "members": [{"member": "α-cristobalite SiO₂(101) with 4.9 single silanols per nm²", "note": "1s of N in NEt3 (which has no bond to the surface), bonded to 3 C; counted from free NEt3's N bonded to 3 C; its sort is unchecked against measurements", "r²SCAN": 1.0, "HSE06": 1.0, "PBEsol": 0.97}, {"member": "hydroxylated anatase TiO₂(001), with 4.7 terminal OH per nm²", "note": "1s of N in NEt3, bonded to 3 C, and to Ti of the surface; counted from free NEt3's N bonded to 3 C", "r²SCAN": 0.41, "HSE06": 0.45, "PBEsol": 0.35}, {"member": "hydroxylated monoclinic ZrO₂(-111), with 4.5 bridging OH per nm²", "note": "1s of N in NEt3, bonded to 3 C, and to Zr of the surface; counted from free NEt3's N bonded to 3 C; its sort is unchecked against measurements", "r²SCAN": -0.17, "HSE06": -0.15, "PBEsol": -0.22}, {"member": "hydroxylated monoclinic HfO₂(-111), with 2.3 terminal OH and 2.3 bridging OH per nm²", "note": "1s of N in NEt3, bonded to 3 C, and to Hf of the surface; counted from free NEt3's N bonded to 3 C; its sort is unchecked against measurements", "r²SCAN": 0.39, "HSE06": 0.43, "PBEsol": 0.34}], "agreement": {"margin": 0.1, "all methods": {"on_each_member's_sign": {"agree": 4, "disagree": 0}, "on_each_pair's_order": {"agree": 5, "disagree": 0, "too_close_to_tell": 1}}, "HSE06 against r²SCAN": {"on_each_member's_sign": {"agree": 4, "disagree": 0}, "on_each_pair's_order": {"agree": 5, "disagree": 0, "too_close_to_tell": 1}, "mean_difference": 0.025, "mean_absolute_difference_as_percent_of_the_mean_size": 5.1, "mean_absolute_difference_in_changes_between_members_as_percent_of_their_mean_size": 4.0}, "PBEsol against r²SCAN": {"on_each_member's_sign": {"agree": 4, "disagree": 0}, "on_each_pair's_order": {"agree": 5, "disagree": 0, "too_close_to_tell": 1}, "mean_difference": -0.0475, "mean_absolute_difference_as_percent_of_the_mean_size": 9.6, "mean_absolute_difference_in_changes_between_members_as_percent_of_their_mean_size": 2.5}}}, {"quantity": "C 1s binding energy from the clean face's vacuum level, in eV", "methods_and_checks": ["Plane-wave PAW DFT in VASP 6.6.1, as the difference of total energies with and without a core hole, corrected on a surface for the hole's periodic images. Each functional takes the same structure, which r²SCAN+rVV10 in our DFT code relaxed, mostly from a learned potential's proposal. Each element's binding energies are tied to one measured line, so the functionals' agreement on their size shows little, and it's their changes between members that test them. The runs have a frozen core, and on our test molecules r²SCAN's 2p shifts of Al, Si, P and S were on average 6 to 7% larger than all-electron PySCF's, by up to 0.6 eV, and some metals' were off by as large a share or more. A small shift whose initial- and final-state parts nearly cancel can be off by a larger one. A member with unlike atoms of an element gives the sort that its note names. Unless the quantity names an element, that atom can be of another element from one member to the next, as the one that binds comes first. Outside metals each face has its own zero, its vacuum level, so a change of binding energy between faces includes that of their potentials, and spectra wouldn't show it as it stands. Members can differ in their site and coverage, and their own records have the known errors."], "members": [{"member": "α-cristobalite SiO₂(101) with 4.9 single silanols per nm²", "note": "1s of C in NEt3 (which has no bond to the surface), bonded to 2 H, N and C; its sort is unchecked against measurements", "r²SCAN": 291.52, "HSE06": 291.56, "PBEsol": 291.52}, {"member": "hydroxylated anatase TiO₂(001), with 4.7 terminal OH per nm²", "note": "1s of C in NEt3, bonded to 2 H, N and C", "r²SCAN": 290.8, "HSE06": 290.86, "PBEsol": 290.77}, {"member": "hydroxylated monoclinic ZrO₂(-111), with 4.5 bridging OH per nm²", "note": "1s of C in NEt3, bonded to 2 H, N and C; its sort is unchecked against measurements", "r²SCAN": 290.38, "HSE06": 290.42, "PBEsol": 290.37}, {"member": "hydroxylated monoclinic HfO₂(-111), with 2.3 terminal OH and 2.3 bridging OH per nm²", "note": "1s of C in NEt3, bonded to 2 H, N and C; its sort is unchecked against measurements", "r²SCAN": 290.57, "HSE06": 290.63, "PBEsol": 290.56}], "agreement": {"margin": 0.1, "all methods": {"on_each_member's_sign": {"agree": 4, "disagree": 0}, "on_each_pair's_order": {"agree": 6, "disagree": 0}}, "HSE06 against r²SCAN": {"on_each_member's_sign": {"agree": 4, "disagree": 0}, "on_each_pair's_order": {"agree": 6, "disagree": 0}, "mean_difference": 0.05, "mean_absolute_difference_as_percent_of_the_mean_size": 0.0, "mean_absolute_difference_in_changes_between_members_as_percent_of_their_mean_size": 2.2}, "PBEsol against r²SCAN": {"on_each_member's_sign": {"agree": 4, "disagree": 0}, "on_each_pair's_order": {"agree": 6, "disagree": 0}, "mean_difference": -0.0125, "mean_absolute_difference_as_percent_of_the_mean_size": 0.0, "mean_absolute_difference_in_changes_between_members_as_percent_of_their_mean_size": 2.5}}}, {"quantity": "shift from free NEt3's C bonded to 2 H, N and C, in eV", "methods_and_checks": ["Plane-wave PAW DFT in VASP 6.6.1, as the difference of total energies with and without a core hole, corrected on a surface for the hole's periodic images. Each functional takes the same structure, which r²SCAN+rVV10 in our DFT code relaxed, mostly from a learned potential's proposal. Each element's binding energies are tied to one measured line, so the functionals' agreement on their size shows little, and it's their changes between members that test them. The runs have a frozen core, and on our test molecules r²SCAN's 2p shifts of Al, Si, P and S were on average 6 to 7% larger than all-electron PySCF's, by up to 0.6 eV, and some metals' were off by as large a share or more. A small shift whose initial- and final-state parts nearly cancel can be off by a larger one. A member with unlike atoms of an element gives the sort that its note names. Unless the quantity names an element, that atom can be of another element from one member to the next, as the one that binds comes first. Outside metals each face has its own zero, its vacuum level, so a change of binding energy between faces includes that of their potentials, and spectra wouldn't show it as it stands. Members can differ in their site and coverage, and their own records have the known errors."], "members": [{"member": "α-cristobalite SiO₂(101) with 4.9 single silanols per nm²", "note": "1s of C in NEt3 (which has no bond to the surface), bonded to 2 H, N and C; counted from free NEt3's C bonded to 2 H, N and C; its sort is unchecked against measurements", "r²SCAN": 0.47, "HSE06": 0.48, "PBEsol": 0.42}, {"member": "hydroxylated anatase TiO₂(001), with 4.7 terminal OH per nm²", "note": "1s of C in NEt3, bonded to 2 H, N and C; counted from free NEt3's C bonded to 2 H, N and C", "r²SCAN": -0.25, "HSE06": -0.22, "PBEsol": -0.32}, {"member": "hydroxylated monoclinic ZrO₂(-111), with 4.5 bridging OH per nm²", "note": "1s of C in NEt3, bonded to 2 H, N and C; counted from free NEt3's C bonded to 2 H, N and C; its sort is unchecked against measurements", "r²SCAN": -0.66, "HSE06": -0.66, "PBEsol": -0.73}, {"member": "hydroxylated monoclinic HfO₂(-111), with 2.3 terminal OH and 2.3 bridging OH per nm²", "note": "1s of C in NEt3, bonded to 2 H, N and C; counted from free NEt3's C bonded to 2 H, N and C; its sort is unchecked against measurements", "r²SCAN": -0.48, "HSE06": -0.45, "PBEsol": -0.54}], "agreement": {"margin": 0.1, "all methods": {"on_each_member's_sign": {"agree": 4, "disagree": 0}, "on_each_pair's_order": {"agree": 6, "disagree": 0}}, "HSE06 against r²SCAN": {"on_each_member's_sign": {"agree": 4, "disagree": 0}, "on_each_pair's_order": {"agree": 6, "disagree": 0}, "mean_difference": 0.0175, "mean_absolute_difference_as_percent_of_the_mean_size": 3.8, "mean_absolute_difference_in_changes_between_members_as_percent_of_their_mean_size": 3.0}, "PBEsol against r²SCAN": {"on_each_member's_sign": {"agree": 4, "disagree": 0}, "on_each_pair's_order": {"agree": 6, "disagree": 0}, "mean_difference": -0.0625, "mean_absolute_difference_as_percent_of_the_mean_size": 13.4, "mean_absolute_difference_in_changes_between_members_as_percent_of_their_mean_size": 1.9}}}, {"quantity": "shift from free NEt3's C bonded to 3 H and C, in eV", "methods_and_checks": ["Plane-wave PAW DFT in VASP 6.6.1, as the difference of total energies with and without a core hole, corrected on a surface for the hole's periodic images. Each functional takes the same structure, which r²SCAN+rVV10 in our DFT code relaxed, mostly from a learned potential's proposal. Each element's binding energies are tied to one measured line, so the functionals' agreement on their size shows little, and it's their changes between members that test them. The runs have a frozen core, and on our test molecules r²SCAN's 2p shifts of Al, Si, P and S were on average 6 to 7% larger than all-electron PySCF's, by up to 0.6 eV, and some metals' were off by as large a share or more. A small shift whose initial- and final-state parts nearly cancel can be off by a larger one. A member with unlike atoms of an element gives the sort that its note names. Unless the quantity names an element, that atom can be of another element from one member to the next, as the one that binds comes first. Outside metals each face has its own zero, its vacuum level, so a change of binding energy between faces includes that of their potentials, and spectra wouldn't show it as it stands. Members can differ in their site and coverage, and their own records have the known errors."], "members": [{"member": "α-cristobalite SiO₂(101) with 4.9 single silanols per nm²", "note": "1s of C in NEt3 (which has no bond to the surface), bonded to 3 H and C; counted from free NEt3's C bonded to 3 H and C; its sort is unchecked against measurements", "r²SCAN": 0.03, "HSE06": 0.03, "PBEsol": -0.03}, {"member": "hydroxylated anatase TiO₂(001), with 4.7 terminal OH per nm²", "note": "1s of C in NEt3, bonded to 3 H and C; counted from free NEt3's C bonded to 3 H and C", "r²SCAN": -0.32, "HSE06": -0.29, "PBEsol": -0.4}, {"member": "hydroxylated monoclinic ZrO₂(-111), with 4.5 bridging OH per nm²", "note": "1s of C in NEt3, bonded to 3 H and C; counted from free NEt3's C bonded to 3 H and C; its sort is unchecked against measurements", "r²SCAN": -0.36, "HSE06": -0.34, "PBEsol": -0.41}, {"member": "hydroxylated monoclinic HfO₂(-111), with 2.3 terminal OH and 2.3 bridging OH per nm²", "note": "1s of C in NEt3, bonded to 3 H and C; counted from free NEt3's C bonded to 3 H and C; its sort is unchecked against measurements", "r²SCAN": -0.08, "HSE06": -0.06, "PBEsol": -0.13}], "agreement": {"margin": 0.1, "all methods": {"on_each_member's_sign": {"agree": 2, "disagree": 0, "too_close_to_tell": 2}, "on_each_pair's_order": {"agree": 4, "disagree": 0, "too_close_to_tell": 2}}, "HSE06 against r²SCAN": {"on_each_member's_sign": {"agree": 2, "disagree": 0, "too_close_to_tell": 2}, "on_each_pair's_order": {"agree": 4, "disagree": 0, "too_close_to_tell": 2}, "mean_difference": 0.0175, "mean_absolute_difference_as_percent_of_the_mean_size": 8.9, "mean_absolute_difference_in_changes_between_members_as_percent_of_their_mean_size": 6.4}, "PBEsol against r²SCAN": {"on_each_member's_sign": {"agree": 2, "disagree": 0, "too_close_to_tell": 2}, "on_each_pair's_order": {"agree": 4, "disagree": 0, "too_close_to_tell": 2}, "mean_difference": -0.06, "mean_absolute_difference_as_percent_of_the_mean_size": 30.4, "mean_absolute_difference_in_changes_between_members_as_percent_of_their_mean_size": 7.1}}}, {"quantity": "shift from the substrate's own line, of a surface atom that the species has changed, in eV", "methods_and_checks": ["Plane-wave PAW DFT in VASP 6.6.1, as the difference of total energies with and without a core hole, corrected on a surface for the hole's periodic images. Each functional takes the same structure, which r²SCAN+rVV10 in our DFT code relaxed, mostly from a learned potential's proposal. Each element's binding energies are tied to one measured line, so the functionals' agreement on their size shows little, and it's their changes between members that test them. The runs have a frozen core, and on our test molecules r²SCAN's 2p shifts of Al, Si, P and S were on average 6 to 7% larger than all-electron PySCF's, by up to 0.6 eV, and some metals' were off by as large a share or more. A small shift whose initial- and final-state parts nearly cancel can be off by a larger one. A member with unlike atoms of an element gives the sort that its note names. Unless the quantity names an element, that atom can be of another element from one member to the next, as the one that binds comes first. Outside metals each face has its own zero, its vacuum level, so a change of binding energy between faces includes that of their potentials, and spectra wouldn't show it as it stands. Members can differ in their site and coverage, and their own records have the known errors."], "members": [{"member": "hydroxylated anatase TiO₂(001), with 4.7 terminal OH per nm²", "note": "2p3/2 of surface Ti bonded to 5 O, and to N of the species", "r²SCAN": -0.16, "HSE06": -0.22, "PBEsol": -0.13}, {"member": "hydroxylated monoclinic ZrO₂(-111), with 4.5 bridging OH per nm²", "note": "3d5/2 of surface Zr bonded to 6 O, and to N of the species; its sort is unchecked against measurements", "r²SCAN": -0.16, "HSE06": -0.15, "PBEsol": -0.15}, {"member": "hydroxylated monoclinic HfO₂(-111), with 2.3 terminal OH and 2.3 bridging OH per nm²", "note": "4f7/2 of surface Hf bonded to 6 O, and to N of the species; its sort is unchecked against measurements", "r²SCAN": 0.23, "HSE06": 0.27, "PBEsol": 0.21}], "agreement": {"margin": 0.1, "all methods": {"on_each_member's_sign": {"agree": 3, "disagree": 0}, "on_each_pair's_order": {"agree": 2, "disagree": 0, "too_close_to_tell": 1}}, "HSE06 against r²SCAN": {"on_each_member's_sign": {"agree": 3, "disagree": 0}, "on_each_pair's_order": {"agree": 2, "disagree": 0, "too_close_to_tell": 1}, "mean_difference": -0.00333, "mean_absolute_difference_as_percent_of_the_mean_size": 20.0, "mean_absolute_difference_in_changes_between_members_as_percent_of_their_mean_size": 25.6}, "PBEsol against r²SCAN": {"on_each_member's_sign": {"agree": 3, "disagree": 0}, "on_each_pair's_order": {"agree": 2, "disagree": 0, "too_close_to_tell": 1}, "mean_difference": 0.00667, "mean_absolute_difference_as_percent_of_the_mean_size": 10.9, "mean_absolute_difference_in_changes_between_members_as_percent_of_their_mean_size": 12.8}}}]}